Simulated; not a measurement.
{"formula": "Au3Al", "space_group": "Pmmn", "property": "Bader charges", "method": {"name": "r²SCAN, with Bader's analysis of the density", "program": "our DFT code", "known_error": "In our tests on over 100 crystals, our DFT code's and VASP's mean charges of an element differed by 0.01 e in the median, and by about 0.3 e at most, in perchlorates, where our DFT code's match a calculation with all the electrons."}, "notes": ["A Bader charge is not an oxidation state: in a salt it's usually smaller, and in an alloy it also counts how the atoms share the space.", "Our own script averages the atoms' charges, and gives any maximum of the density on a bond between two like atoms of a non-metal or metalloid to those atoms.", "Electrons between the atoms, as in an electride, count as an atom's unless the density has a maximum there.", "The values leave out spin–orbit coupling."], "caution": "The crystal's structure or ground state is in some doubt; see the notes after the results.", "structure": {"origin_choice": 2, "cell": {"a": 4.518, "b": 5.758, "c": 5.16}, "sites": [["Au", "2a", 0.25, 0.25, 0.1315], ["Au", "4e", 0.25, 0.0011, 0.6639], ["Al", "2b", 0.25, 0.75, 0.1904]], "relaxed_in": "r²SCAN", "starting_structure": "a calculated one from the Alexandria database"}, "values": {"mean_charges_e": {"Au": -0.6, "Al": 1.79}, "mean_basin_volumes_Å3": {"Au": 19.8, "Al": 7.6}}, "ground_state": {"method": "r²SCAN", "program": "our DFT code", "energy_above_hull_meV_per_atom": 42, "magnetic_order": "none"}, "notes_on_the_results": {"notes": ["The remaining notes are on the crystal's structure and ground state.", "Another structure of this formula, one built by analogy with a form of Ag₃Al, in space group R3, lies 13 meV per atom below the crystal."]}, "run_times": {"this_property": ["Our DFT code, r²SCAN single point with Bader charges (8 atoms, 672 k-points): 44 s on 4 vCPUs (Intel Xeon)."]}}